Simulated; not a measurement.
{"material": "amorphous SiO₂/largely crystalline HfO₂ with an oxide layer of 75% Ga and 25% Nb", "family": "dipole layers between amorphous silica and largely crystalline hafnia", "design": {"dopant": "Nb", "codopant": "Ga", "share": 75}, "added_cations_1e14_per_cm2": {"Ga": 5.44, "Nb": 1.81}, "method": "Learned potentials made this structure. NEP89 quenched the two films, and PET-MAD relaxed them, and then, with every mass set to 25 u, melted the middle of the stack at 5000 K, held it at 3200 K for 4.5 ps, cooled it to 1400 K in 9 ps and then to 100 K, and relaxed it. r²SCAN at 500 eV (PAW, Γ point, dipole correction) then relaxed it for up to 12 steps, towards 0.12 eV/Å. Atoms tagged 0 stayed where the potentials put them, and those tagged 2 moved as one body. The undoped stacks' and crystalline oxides' values were calculated beforehand in the DFT code, with the same PAW files. A threshold shift is the vacuum step of a blank, which is the same stack with a layer of HfO₂, less this stack's.", "check_against_measurements": "This method missed its check: for six elements, differences between mean shifts were 0.32 V off, where 0.25 was allowed and predicting no change gives 0.44. That supports a large change's direction, and not its size. The other quantities are unchecked. No measured shift was compared for Ga. No measured shift was compared for Nb.", "limits": "There is no silicon channel, gate metal or fixed charge, and the layer was put at the interface by hand. The potentials have no explicit long-range electrostatics. PET-MAD's energies favour large dipoles more than r²SCAN's do, so it probably exaggerates differences between layers. The slab's free faces can set its gap. The melt's height is fixed by an assumed volume for each oxide, which the added thickness mostly repeats.", "note": "This is one small glass. Its step scatters from glass to glass by 0.6 to 1.2 V, depending on the layer, so only the mean of many is a prediction. A state's shares are as the DFT code divides it among the atoms, and another division would give other shares.", "zero_of_the_shifts": "The blank only adds HfO₂ to HfO₂, which should shift nothing, yet its vacuum step lies 0.26 ± 0.05 V from that of the stack with no layer, for an unknown cause. So the zero of these shifts is unsure by about that much, and those from the blank were mostly more negative than the measured ones.", "threshold_shift_of_all_cells_V": {"mean": 0.107, "standard_error": 0.062, "cells": 126, "mean_from_the_stack_with_no_layer": 0.369}, "r2SCAN": {"vacuum_step_hafnia_less_silica_eV": -1.41, "slab_gap_eV": 3.956, "highest_filled_state_shares": {"O": 0.95, "Si": 0.0, "Hf": 0.05, "Nb": 0.0, "Ga": 0.0}, "lowest_empty_state_shares": {"O": 0.33, "Si": 0.0, "Hf": 0.07, "Nb": 0.57, "Ga": 0.02}, "threshold_shift_V": 0.239, "largest_force_left_eV_per_angstrom": 0.093, "dopants": {"Ga": {"effective_coordination_number": 4.33, "oxygen_bond_angstrom": 1.883, "share_of_its_oxygens_on_Si": 0.17, "share_of_its_oxygens_on_Hf": 0.83}, "Nb": {"effective_coordination_number": 4.43, "oxygen_bond_angstrom": 1.899, "share_of_its_oxygens_on_Si": 0.0, "share_of_its_oxygens_on_Hf": 0.9}}, "Si_O_Si_bridges": 45, "oxygens_on_one_Si": 6, "O_O_bonds": 0}, "structure_from_the_learned_potentials": {"cell_angstrom": [10.5, 10.5, 29.0], "elements": "O O O O O Si Si O O O O O O O Si O O Si O O O Si Si Si Si O O Si O O O Si O Si O O O O O O O Si O O O Si O Si O O Si Si O O Si O Si O O Si Si O O O Si O Si O O Si O Si Hf Hf Hf Hf Hf O O O O Hf O O Hf O Hf Hf Hf O O O O Hf O Hf O O O O O O O O O O O O O O O Hf Hf O Hf O Hf O O O Hf O Hf O O O O Hf O Hf O Hf Hf Hf O O O O O O O O O Hf Nb O O O O O O Ga Ga Ga O O O O O O O Ga Ga Ga Nb O", "tags": "1110111100111110000111101000101100000110110110000100000100101100011000012121212121222121221112221112222122112112122122121111221111112122122122111111111111111111111111", "positions_angstrom": [[1.478, 5.057, 14.909], [2.359, 7.535, 10.497], [2.034, 4.694, 10.162], [6.349, 4.383, 5.825], [7.108, 8.858, 9.495], [0.688, 6.173, 14.034], [1.541, 4.568, 11.698], [5.89, 5.098, 11.511], [3.03, 7.819, 6.178], [0.044, 4.913, 8.556], [10.263, 0.265, 10.054], [9.936, 10.323, 15.35], [4.268, 4.284, 17.838], [7.906, 3.614, 12.137], [2.343, 10.293, 12.072], [4.617, 9.996, 6.346], [5.6, 1.878, 5.832], [1.66, 4.864, 8.612], [2.139, 3.711, 7.58], [1.26, 5.983, 12.476], [7.673, 7.146, 11.415], [6.406, 3.575, 11.528], [2.462, 8.794, 9.496], [7.954, 4.515, 6.09], [6.214, 6.562, 10.912], [3.749, 8.804, 8.526], [10.024, 2.492, 7.511], [2.183, 3.877, 5.959], [6.451, 2.88, 10.057], [4.959, 3.397, 7.905], [0.751, 10.243, 12.415], [9.285, 3.037, 11.504], [3.728, 3.622, 5.529], [8.817, 10.15, 6.226], [9.662, 0.844, 5.494], [1.021, 2.878, 5.364], [1.15, 9.013, 8.524], [5.278, 2.76, 12.39], [6.321, 6.416, 9.29], [2.187, 6.271, 8.017], [0.148, 3.795, 11.891], [3.777, 2.483, 11.799], [5.723, 0.973, 8.304], [9.589, 8.275, 9.85], [2.611, 10.084, 10.496], [6.803, 7.678, 8.376], [1.872, 5.429, 5.55], [10.202, 9.527, 9.008], [5.679, 7.827, 7.208], [3.062, 1.192, 12.455], [5.149, 3.364, 6.277], [10.038, 2.383, 5.883], [9.385, 9.998, 7.727], [8.171, 4.303, 7.705], [5.798, 0.552, 6.722], [3.976, 2.28, 10.168], [9.48, 3.697, 8.453], [8.848, 3.365, 5.343], [9.392, 1.57, 12.14], [4.233, 8.568, 7.012], [8.209, 8.484, 10.681], [9.17, 3.091, 9.9], [7.244, 10.468, 6.342], [8.555, 5.945, 5.573], [9.135, 7.288, 6.292], [2.832, 3.752, 12.306], [5.25, 2.338, 9.104], [8.223, 7.359, 7.651], [0.26, 7.228, 6.47], [1.817, 6.752, 6.506], [8.934, 8.699, 5.491], [9.881, 0.14, 11.633], [0.991, 1.361, 23.22], [5.268, 4.847, 19.622], [3.585, 3.111, 22.136], [10.374, 8.425, 19.476], [8.833, 6.611, 22.112], [5.464, 5.466, 15.668], [2.469, 4.86, 21.84], [3.41, 1.492, 18.188], [7.714, 4.862, 21.828], [3.455, 5.195, 15.008], [4.956, 3.115, 23.609], [7.398, 10.105, 23.646], [6.25, 1.359, 23.232], [9.056, 10.218, 19.963], [3.586, 6.613, 22.133], [7.753, 3.064, 18.396], [8.831, 10.111, 22.111], [2.142, 3.108, 23.657], [9.19, 6.486, 19.984], [1.11, 6.782, 19.459], [1.069, 7.702, 14.592], [6.25, 4.861, 23.229], [10.2, 3.11, 23.587], [0.995, 4.858, 23.222], [6.034, 2.122, 17.663], [6.239, 10.128, 19.135], [3.88, 3.195, 20.06], [4.995, 1.367, 21.65], [4.996, 8.361, 21.649], [7.399, 6.611, 23.643], [2.141, 6.611, 23.649], [3.887, 10.162, 19.981], [7.715, 8.36, 21.825], [10.242, 1.364, 21.631], [9.131, 3.085, 19.92], [8.786, 1.28, 17.903], [10.243, 8.365, 21.632], [10.097, 3.013, 15.773], [3.419, 8.397, 18.281], [6.252, 8.358, 23.227], [9.132, 4.677, 15.81], [7.398, 3.112, 23.645], [0.994, 8.362, 23.22], [3.861, 6.439, 19.815], [3.584, 10.114, 22.132], [4.954, 10.114, 23.604], [6.432, 3.016, 19.927], [2.14, 10.112, 23.653], [2.385, 10.179, 18.174], [0.856, 1.071, 17.667], [5.072, 1.414, 19.448], [9.638, 5.811, 14.231], [10.201, 6.612, 23.587], [4.955, 6.612, 23.609], [1.121, 2.993, 19.609], [5.033, 8.365, 19.51], [8.003, 6.632, 16.283], [3.285, 8.294, 14.934], [4.152, 3.272, 15.304], [0.193, 4.882, 19.489], [8.832, 3.112, 22.112], [10.398, 1.322, 19.495], [2.467, 1.363, 21.837], [10.243, 4.859, 21.634], [6.695, 4.825, 18.126], [2.47, 8.365, 21.839], [4.993, 4.866, 21.649], [2.419, 9.728, 15.987], [10.199, 10.117, 23.586], [7.714, 1.36, 21.834], [6.397, 6.661, 19.917], [7.823, 6.533, 18.479], [6.677, 8.035, 16.058], [3.555, 6.588, 13.608], [0.76, 8.696, 17.639], [3.124, 6.736, 16.307], [1.803, 4.863, 18.127], [3.029, 9.081, 12.951], [8.602, 9.629, 11.774], [2.696, 3.241, 18.556], [0.58, 9.062, 15.842], [2.615, 6.624, 18.254], [5.101, 7.59, 11.387], [5.264, 8.449, 14.911], [7.495, 3.579, 16.068], [8.658, 8.378, 18.34], [1.124, 10.117, 19.772], [5.994, 7.68, 17.728], [9.295, 4.861, 17.907], [3.416, 7.456, 11.957], [7.886, 10.097, 18.29], [10.095, 1.315, 16.315], [5.543, 3.756, 16.424], [7.338, 9.66, 16.459]]}, "structure_after_r2SCAN": {"cell_angstrom": [10.5, 10.5, 29.0], "elements": "O O O O O Si Si O O O O O O O Si O O Si O O O Si Si Si Si O O Si O O O Si O Si O O O O O O O Si O O O Si O Si O O Si Si O O Si O Si O O Si Si O O O Si O Si O O Si O Si Hf Hf Hf Hf Hf O O O O Hf O O Hf O Hf Hf Hf O O O O Hf O Hf O O O O O O O O O O O O O O O Hf Hf O Hf O Hf O O O Hf O Hf O O O O Hf O Hf O Hf Hf Hf O O O O O O O O O Hf Nb O O O O O O Ga Ga Ga O O O O O O O Ga Ga Ga Nb O", "tags": "1110111100111110000111101000101100000110110110000100000100101100011000012121212121222121221112221112222122112112122122121111221111112122122122111111111111111111111111", "positions_angstrom": [[1.477, 4.964, 14.788], [2.343, 7.514, 10.447], [2.089, 4.603, 10.129], [6.349, 4.383, 5.825], [7.121, 8.842, 9.51], [0.73, 6.099, 13.894], [1.602, 4.465, 11.656], [5.915, 5.072, 11.492], [3.03, 7.819, 6.178], [0.044, 4.913, 8.556], [10.256, 0.242, 10.072], [10.068, 10.225, 15.108], [4.397, 4.117, 17.621], [7.959, 3.613, 12.124], [2.399, 10.251, 12.066], [4.617, 9.996, 6.346], [5.6, 1.878, 5.832], [1.66, 4.864, 8.612], [2.139, 3.711, 7.58], [1.316, 5.908, 12.353], [7.69, 7.105, 11.398], [6.461, 3.561, 11.506], [2.459, 8.794, 9.482], [7.954, 4.515, 6.09], [6.229, 6.535, 10.89], [3.749, 8.804, 8.526], [10.024, 2.492, 7.511], [2.183, 3.877, 5.959], [6.489, 2.883, 10.029], [4.959, 3.397, 7.905], [0.807, 10.246, 12.411], [9.322, 2.985, 11.498], [3.728, 3.622, 5.529], [8.817, 10.15, 6.226], [9.662, 0.844, 5.494], [1.021, 2.878, 5.364], [1.15, 9.013, 8.524], [5.356, 2.719, 12.374], [6.336, 6.398, 9.27], [2.187, 6.271, 8.017], [0.236, 3.654, 11.881], [3.855, 2.426, 11.802], [5.723, 0.973, 8.304], [9.602, 8.254, 9.829], [2.625, 10.075, 10.482], [6.803, 7.678, 8.376], [1.872, 5.429, 5.55], [10.202, 9.527, 9.008], [5.679, 7.827, 7.208], [3.152, 1.131, 12.459], [5.149, 3.364, 6.277], [10.038, 2.383, 5.883], [9.385, 9.998, 7.727], [8.171, 4.303, 7.705], [5.798, 0.552, 6.722], [4.021, 2.252, 10.173], [9.48, 3.697, 8.453], [8.848, 3.365, 5.343], [9.359, 1.517, 12.137], [4.233, 8.568, 7.012], [8.237, 8.446, 10.681], [9.199, 3.076, 9.898], [7.244, 10.468, 6.342], [8.555, 5.945, 5.573], [9.135, 7.288, 6.292], [2.907, 3.699, 12.31], [5.272, 2.34, 9.097], [8.223, 7.359, 7.651], [0.26, 7.228, 6.47], [1.817, 6.752, 6.506], [8.934, 8.699, 5.491], [9.909, 0.097, 11.658], [1.158, 1.201, 22.983], [5.405, 4.694, 19.38], [3.752, 2.951, 21.898], [10.503, 8.273, 19.243], [9.001, 6.451, 21.875], [5.51, 5.282, 15.395], [2.636, 4.7, 21.602], [3.545, 1.337, 17.969], [7.881, 4.702, 21.59], [3.481, 4.996, 14.811], [5.123, 2.955, 23.371], [7.565, 9.946, 23.408], [6.417, 1.2, 22.994], [9.194, 10.067, 19.722], [3.753, 6.453, 21.895], [7.887, 2.925, 18.15], [8.999, 9.951, 21.874], [2.31, 2.949, 23.419], [9.319, 6.323, 19.742], [1.232, 6.627, 19.221], [1.146, 7.596, 14.448], [6.418, 4.701, 22.991], [10.368, 2.951, 23.35], [1.162, 4.699, 22.985], [6.182, 1.965, 17.426], [6.39, 9.982, 18.889], [4.025, 3.037, 19.828], [5.162, 1.207, 21.413], [5.163, 8.201, 21.411], [7.566, 6.451, 23.406], [2.308, 6.452, 23.412], [4.045, 10.009, 19.741], [7.882, 8.2, 21.587], [10.41, 1.204, 21.393], [9.275, 2.943, 19.677], [8.922, 1.139, 17.671], [10.41, 8.205, 21.395], [10.202, 2.879, 15.541], [3.552, 8.237, 18.055], [6.419, 8.199, 22.99], [9.242, 4.544, 15.569], [7.566, 2.952, 23.408], [1.162, 8.202, 22.982], [3.997, 6.28, 19.585], [3.751, 9.954, 21.894], [5.122, 9.954, 23.366], [6.581, 2.872, 19.682], [2.307, 9.952, 23.415], [2.523, 10.031, 17.96], [0.991, 0.929, 17.441], [5.223, 1.26, 19.202], [9.678, 5.734, 14.006], [10.369, 6.452, 23.349], [5.122, 6.453, 23.371], [1.263, 2.834, 19.394], [5.189, 8.22, 19.258], [8.119, 6.48, 16.056], [3.41, 8.128, 14.825], [4.211, 3.093, 15.122], [0.314, 4.718, 19.251], [8.999, 2.952, 21.875], [10.542, 1.175, 19.266], [2.634, 1.204, 21.6], [10.41, 4.7, 21.397], [6.815, 4.678, 17.873], [2.637, 8.205, 21.602], [5.16, 4.706, 21.412], [2.546, 9.608, 15.808], [10.366, 9.957, 23.348], [7.881, 1.201, 21.596], [6.527, 6.52, 19.662], [7.95, 6.382, 18.231], [6.854, 7.932, 15.806], [3.6, 6.454, 13.476], [0.867, 8.57, 17.423], [3.225, 6.538, 16.137], [1.936, 4.696, 17.926], [3.074, 9.002, 12.89], [8.665, 9.543, 11.812], [2.832, 3.078, 18.338], [0.7, 8.979, 15.641], [2.748, 6.46, 18.06], [5.119, 7.568, 11.346], [5.367, 8.326, 14.754], [7.598, 3.451, 15.812], [8.784, 8.226, 18.111], [1.263, 9.966, 19.551], [6.151, 7.578, 17.475], [9.417, 4.708, 17.664], [3.426, 7.382, 11.868], [8.036, 9.952, 18.046], [10.224, 1.195, 16.097], [5.651, 3.596, 16.181], [7.523, 9.548, 16.211]]}, "run_times": ["melt and quench of 2 cells with the learned potential PET-MAD, 64 runs (166 atoms): 2,062 to 4,913 s each on 4 vCPUs (AMD EPYC, Intel Xeon).", "r²SCAN relaxation, 128 runs (166 atoms): 105 to 1,262 s each on 16 vCPUs (AMD EPYC, Intel Xeon).", "HSE06 single point, 4 runs (166 atoms): 441 to 734 s each on 16 vCPUs (AMD EPYC)."]}